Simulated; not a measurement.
{"series": "On the (110) face of a rutile dioxide, a metal atom takes 1 hfac", "what_changes": "the compound", "about": "These values are gathered from the members' own records, and the series may have further members that aren't given here. A pair of members is compared in the methods that have both. The methods disagree on it if two put it in opposite orders, each by more than any stated margin, and it's otherwise too close to tell if one is within that margin. Signs are counted likewise. A percentage is null where the mean size is within the margin. Agreement between methods doesn't show that they're right.", "quantities": [{"quantity": "the energy to take up the last ligand from its acid, in eV", "methods_and_checks": ["A model of a step in thermal atomic layer etching. Materials and reagents are varied systematically, so this pair needn't be a known or workable etch. Each value is the energy of its equation's right side less the left, so a large positive one is a very unfavourable step. What isn't in square brackets is a gas. Each gas is the one written molecule, though some would condense or form dimers, as those of Al and Ga do strongly. Plane-wave PAW DFT, with no zero-point terms. Learned potentials proposed the structures, r²SCAN+rVV10 converged them, and any other method is a single point on those. RPBE has no dispersion term, so can put a state that dispersion binds, as it does a large adsorbed molecule, far too high. This sort missed our check against whether acetylacetone etches oxide powders continuously, a little or not at all, which tests only an order. Over 9 cases, the energy of an atom's whole removal from one flat face in r²SCAN+rVV10 put 7 of 20 like pairs (35%) in the measured order, where the mark was 75% and chance gives 50%. So these energies alone don't tell which oxides an acid etches. No other acid was tested. Split afterwards, 4 of 6 pairs of one valence were right, but only 3 of the other 14. The likely reason is that these energies lack the entropy of the gas that is used up, and so favour a metal that takes more ligands. With two or more ligands on the atom, one search alone can miss a far lower form. "], "members": [{"member": "GeO₂", "note": "[surface] + Hhfac → [Ge with 1 hfac, 1 H]. hfac is hexafluoroacetylacetonate. Its own record lists a doubt.", "r²SCAN+rVV10": -2.52, "HSE06-D3(BJ)": -2.3, "rev-vdW-DF2": -1.9, "RPBE": -0.11, "ωB97M-V": -2.64}, {"member": "SnO₂", "note": "[surface] + Hhfac → [Sn with 1 hfac, 1 H]. hfac is hexafluoroacetylacetonate. Its own record lists a doubt.", "r²SCAN+rVV10": -3.24, "HSE06-D3(BJ)": -3.05, "rev-vdW-DF2": -2.51, "RPBE": -0.92, "ωB97M-V": -3.42}, {"member": "TiO₂", "note": "[surface] + Hhfac → [Ti with 1 hfac, 1 H]. hfac is hexafluoroacetylacetonate. Its own record lists a doubt.", "r²SCAN+rVV10": -2.25, "HSE06-D3(BJ)": -2.19, "rev-vdW-DF2": -1.78, "RPBE": -0.1, "ωB97M-V": -2.34}], "agreement": {"margin": 0.03, "all methods but RPBE": {"on_each_member's_sign": {"agree": 3, "disagree": 0}, "on_each_pair's_order": {"agree": 3, "disagree": 0}}, "all methods": {"on_each_member's_sign": {"agree": 3, "disagree": 0}, "on_each_pair's_order": {"agree": 2, "disagree": 0, "too_close_to_tell": 1}}, "HSE06-D3(BJ) against r²SCAN+rVV10": {"on_each_member's_sign": {"agree": 3, "disagree": 0}, "on_each_pair's_order": {"agree": 3, "disagree": 0}, "mean_difference": 0.157, "mean_absolute_difference_as_percent_of_the_mean_size": 5.9, "mean_absolute_difference_in_changes_between_members_as_percent_of_their_mean_size": 16.2}, "rev-vdW-DF2 against r²SCAN+rVV10": {"on_each_member's_sign": {"agree": 3, "disagree": 0}, "on_each_pair's_order": {"agree": 3, "disagree": 0}, "mean_difference": 0.607, "mean_absolute_difference_as_percent_of_the_mean_size": 22.7, "mean_absolute_difference_in_changes_between_members_as_percent_of_their_mean_size": 26.3}, "ωB97M-V against r²SCAN+rVV10": {"on_each_member's_sign": {"agree": 3, "disagree": 0}, "on_each_pair's_order": {"agree": 3, "disagree": 0}, "mean_difference": -0.13, "mean_absolute_difference_as_percent_of_the_mean_size": 4.9, "mean_absolute_difference_in_changes_between_members_as_percent_of_their_mean_size": 9.1}, "RPBE against r²SCAN+rVV10": {"on_each_member's_sign": {"agree": 3, "disagree": 0}, "on_each_pair's_order": {"agree": 2, "disagree": 0, "too_close_to_tell": 1}, "mean_difference": 2.29, "mean_absolute_difference_as_percent_of_the_mean_size": 85.9, "mean_absolute_difference_in_changes_between_members_as_percent_of_their_mean_size": 26.3}}}]}